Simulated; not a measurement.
{"formula": "Mg2Rh", "space_group": "I4/mmm", "property": "electric field gradients and quadrupole couplings", "method": {"name": "r²SCAN", "program": "dft", "known_error": "In our tests on 74 crystals, 83 quadrupole couplings of various elements lay typically 10% from the measured ones, and within 25% four times in five, though small ones can be far off."}, "notes": ["The gradients are for atoms at rest. Vzz is the tensor's principal value of largest size. A coupling is the size of eQVzz/h, for the isotope's tabulated quadrupole moment Q (Stone, IAEA, INDC(NDS)-0833, 2021)."], "caution": "Some of these results are doubtful; see the notes after them.", "structure": {"cell": {"a": 3.184, "c": 9.988}, "sites": [["Mg", "4e", 0, 0, 0.3563], ["Rh", "2a", 0, 0, 0]], "relaxed_in": "r²SCAN", "starting_structure": "a calculated one from the Materials Project"}, "values": {"sites": {"Mg": {"Vzz_1e21_V_per_m2": 0.59, "asymmetry": 0.0, "Vzz_axis": "along c (towards a neighbouring Mg)", "isotope": "25Mg", "quadrupole_coupling_size_MHz": 2.85, "highest_NQR_line_MHz": 0.854}, "Rh": {"Vzz_1e21_V_per_m2": 3.54, "asymmetry": 0.0}}}, "ground_state": {"method": "r²SCAN", "program": "dft", "energy_above_hull_meV_per_atom": 0, "magnetic_order": "none"}, "notes_on_the_results": {"notes": ["At Rh, a coarser mesh of k-points may change the gradient by up to a quarter, or by 0.04 × 10²¹ V/m² where it is small."]}, "run_times": {"this_property": ["r²SCAN single point with electric field gradients (3 atoms, 21,600 k-points): 11 s on 16 vCPUs (AMD EPYC).", "r²SCAN single point with electric field gradients (3 atoms, 7,776 k-points): 9 s on 4 vCPUs (AMD EPYC).", "Together these used 3.5 vCPU-minutes."]}}